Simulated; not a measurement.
{"formula": "CeIr2B2C", "space_group": "I4/mmm", "property": "orbital make-up of the electronic states", "method": {"name": "r²SCAN, with Löwdin's projections of the states", "program": "our DFT code", "known_error": "In our tests on 61 crystals, our DFT code and VASP agreed within 0.05 eV on a centre and 1 point on a share nine times in ten, but another choice of orbitals often changes a share by 10 to 60% of itself, and typically moves a centre by 0.1 eV, or by 0.3 for an early metal's d and 0.7 for a metal's p."}, "notes": ["Our DFT code projects the states on free atoms' orbitals, made orthogonal by Löwdin's method, and our own script averages over energy, so counts and shares are approximate.", "A shell's centre is the mean energy of the middle 80% of its filled states, over all its element's atoms, and its marks are the means around their 10% and 90% points. Its count includes its share of the bonds, so a formally empty shell has one too.", "Energies are from the Fermi level, and states are counted down to −12 eV, or −17 for Ce 5d, B 2p and C 2p. A shell may have gaps between its marks, so its centre is a mean and needn't be a level. Weight in a distant band can pull a mark far out, and the centre too.", "Densities of states are of both spins, and are converged to about 5%, except beside narrow peaks and in dips. Those at the Fermi level are averaged over about 0.1 eV, so beside a steep edge they take in its tail.", "The rest of the states lies in shells that aren't named, such as most elements' outer s, or in no orbital, as between the atoms. Most metals' empty p shells aren't projected on, so their neighbours' counts and shares take in part of that weight.", "The d shell of Ce is wide enough to take in part of the neighbours' states, so its weight in the filled states and at the Fermi level can be too high.", "These states are calculated without spin–orbit coupling, which would split Ce 4f and Ir 5d.", "The remaining notes are on the crystal's structure and ground state.", "r²SCAN leaves the 4f electron of trivalent Ce at the Fermi level, which can make an insulator a metal. A partly filled 4f shell has several states in r²SCAN, and a calculation can end in one that is up to 0.1 eV per atom above the lowest."], "caution": "The crystal's structure or ground state is in some doubt; see the notes after the results.", "structure": {"cell": {"a": 3.843, "c": 10.332}, "sites": [["Ce", "2a", 0, 0, 0], ["Ir", "4d", 0, 0.5, 0.25], ["B", "4e", 0, 0, 0.3532], ["C", "2b", 0, 0, 0.5]], "relaxed_in": "r²SCAN", "starting_structure": "a measured one from the Crystallography Open Database"}, "values": {"filled_shells": {"Ce 5d": {"electrons_per_atom": 2.0, "centre_eV": -3.39, "lower_mark_eV": -9.8, "upper_mark_eV": -0.7}, "Ce 4f": {"electrons_per_atom": 1.0, "centre_eV": -0.92, "lower_mark_eV": -3.0, "upper_mark_eV": -0.1}, "Ir 5d": {"electrons_per_atom": 7.8, "centre_eV": -3.21, "lower_mark_eV": -6.4, "upper_mark_eV": -1.0}, "B 2p": {"electrons_per_atom": 2.4, "centre_eV": -5.04, "lower_mark_eV": -8.7, "upper_mark_eV": -1.9}, "C 2p": {"electrons_per_atom": 3.2, "centre_eV": -3.96, "lower_mark_eV": -9.3, "upper_mark_eV": -0.9}}, "states_at_the_fermi_level_per_eV_per_atom": 0.31, "mean_states_per_eV_per_atom_in_ranges_from_the_fermi_level": {"−1.5 to 0 eV": 0.71, "−0.3 to 0 eV": 0.34, "0 to 0.3 eV": 0.95, "0 to 1.5 eV": 1.58}, "shares_at_the_fermi_level_percent": {"Ce 4f": 49, "Ir 5d": 26, "Ce 5d": 13, "B 2p": 5, "C 2p": 2, "the rest": 4}, "states_at_the_fermi_level_per_eV_per_atom_of_its_element": {"Ce 5d": 0.25, "Ce 4f": 0.92, "Ir 5d": 0.24, "B 2p": 0.046, "C 2p": 0.046}}, "ground_state": {"method": "r²SCAN", "program": "our DFT code", "energy_above_hull_meV_per_atom": 4, "magnetic_order": "antiferromagnetic"}, "notes_on_the_results": {"notes": ["Within 1.5 eV of the Fermi level the density of states, per eV and atom and averaged over about 0.1 eV, is highest (3.54) at +0.95 eV. It stays above half of that from +0.78 to +1.13 eV. Within 1.5 eV of the Fermi level it is lowest (0.28) at −0.05 eV.", "The remaining notes are on the crystal's structure and ground state.", "DFT often gives a metal weak moments that the real one lacks, so this one's may not be real."]}, "run_times": {"this_property": ["Our DFT code, r²SCAN single point with density of states (12 atoms, 448 k-points, 2,352-point k-mesh for the density of states, spin-polarised): 36 s on 16 vCPUs (AMD EPYC)."]}}